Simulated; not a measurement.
{"formula": "Sb2Te2S", "space_group": "R-3m", "property": "point defect", "of": {"defect": "interstitial S"}, "method": {"name": "HSE06 supercell at one k-point, with the atoms held where r²SCAN+rVV10 left them after a search in PBEsol, and corrected for its size", "program": "VASP 6.6.1, with our DFT code for the band gap and the permittivities, our DFT code for the step to the valence-band top, and pydefect 0.10.1 for the correction", "known_error": "This sort of defect wasn't checked systematically, but donors' levels deeper than 0.1 eV were 0.3 eV from measured ones on average, and anion vacancies' 0.5 eV. Any check of this hybrid's levels against measurement, here or in the notes, used r²SCAN's step from the supercell's highest filled level to the valence-band top. None was repeated with the hybrid's own step, which is used here. That step is calculated in our DFT code, and is taken to be the same in VASP."}, "notes": ["Only its likeliest places were calculated, so a lower one may have been missed. Only the nearest neighbours are listed, so longer bonds may be left out.", "The remaining notes are on the crystal's structure and ground state.", "Without spin–orbit coupling, a narrow gap in r²SCAN+rVV10 of a compound of Sb, Te, Hg or Tl can be too wide as well as too narrow.", "With spin–orbit coupling a gap in r²SCAN+rVV10 is usually too narrow, so it needn't be nearer the real one than the gap without."], "caution": "Some of these results are doubtful; see the notes after them.", "structure": {"cell": {"a": 4.156, "c": 30.055}, "sites": [["Sb", "6c", 0, 0, 0.3887], ["Te", "6c", 0, 0, 0.2199], ["S", "3a", 0, 0, 0]], "relaxed_in": "r²SCAN+rVV10", "starting_structure": "a calculated one from the Alexandria database"}, "values": {"host_band_gap_eV": 0.46, "stable_charges": [0], "transition_levels": []}, "ground_state": {"method": "r²SCAN+rVV10", "program": "our DFT code", "energy_above_hull_meV_per_atom": 2, "magnetic_order": "none"}, "notes_on_the_results": {"notes": ["Charges from +2 to −2 were calculated, in a supercell of 50 atoms whose images lie 11.0 Å apart. There, at one mean-value k-point, away from Γ, VASP relaxed 17 defect structures with PBEsol, and then, with r²SCAN+rVV10, the best at each charge that the defect held. A relaxation stops, often at its first step in the second functional, once it is predicted to gain under 4 meV more in the first or 8 meV in the second, and that gain is counted. One that runs out of steps may have up to 50 meV left. The size correction (after Kumagai and Oba) uses a static permittivity of 17 to 156 by axis, from our DFT code's perturbation theory with r²SCAN. That functional gives this crystal a direct gap of only 0.30 eV, so the permittivity is a rough one, from a coarse k-mesh that avoids the points of high symmetry.", "VASP then ran HSE06 on five of the defect's structures and on the perfect cell, with the atoms held. Those are the states that were stable in r²SCAN or might become so, and the hybrid hasn't tested any other charge. The valence-band top is the perfect cell's highest level, moved by HSE06's own step from its k-point to the true top, and the gap of 0.5 eV is HSE06's by our DFT code. Spin–orbit coupling is left out, and may narrow that gap by up to a few tenths of an eV. The step from the perfect cell's highest filled level to the valence-band top is 0.41 eV, by two HSE06 runs in our DFT code on r²SCAN+rVV10's structures: the perfect supercell at its one k-point, and the crystal's own cell on a k-mesh. Having only one k-point shifts that level, usually downwards through the exact exchange, and counting the step from it cancels that error.", "The defect is neutral at every Fermi level, with no level found in the gap. No positive state was found to be stable in the gap (though the crossing (+2/0) lies only 0.01 eV inside the valence band). No negative state was found to be stable in the gap (though the crossing (0/−1) lies only 0.25 eV inside the conduction band).", "Counting from the valence-band top, the study from r²SCAN+rVV10's energies, in the same gap, has (+2/0) at 0.03 eV.", "At a charge of 0, it has 1 Te at 2.33 Å."]}, "run_times": {"this_property": ["Our DFT code, r²SCAN single point, 2 runs (5 atoms): 6 s (100 k-points) and 8 s (338 k-points) on 4 vCPUs (AMD EPYC).", "Our DFT code, r²SCAN single point with band energies, 4 runs (5 atoms): from 4 s (121 k-points, bands at 4 k-points) to 7 s (169 k-points, bands at 88 k-points) on 4 vCPUs (AMD EPYC), summing to 23 s.", "Our DFT code, HSE06 single point with band energies (5 atoms, 100 k-points, bands at 4 k-points): 38 s on 16 vCPUs (AMD EPYC).", "Our DFT code, r²SCAN DFPT permittivity and Born charges with their ground state (5 atoms, 64 k-points): 3.6 min on 4 vCPUs (AMD EPYC).", "Our DFT code, r²SCAN DFPT Γ-point phonons with their ground state (5 atoms, 64 k-points): 7.0 min on 4 vCPUs (AMD EPYC).", "pydefect, finite-size charge corrections, 20 runs: 2 to 4 s each on 4 vCPUs, summing to 63 s.", "Our DFT code, HSE06 single point of the perfect supercell for the step to the valence-band top (50 atoms, 1 k-point): 11 s on 16 vCPUs (Intel Xeon).", "Our DFT code, HSE06 single point with band edges for the step to the valence-band top (5 atoms, 147 k-points): 8 s on 16 vCPUs (Intel Xeon).", "Its runs, timed or not, include those on the perfect crystal, and the semilocal search for the defect's structures."]}}